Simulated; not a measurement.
{"formula": "SbF5", "space_group": "C2/c", "property": "spin–orbit splittings at the band edges", "method": {"name": "r²SCAN with spin–orbit coupling", "program": "dft", "known_error": "In our tests on 11 semiconductors with no atom heavier than tellurium, r²SCAN's split-off energies were typically 5% under the measured ones (in Carrier and Wei, arXiv:cond-mat/0403409), while its gaps are usually too narrow, and its spin splittings have had only one test against measurement (Sakano et al., arXiv:1205.3005)."}, "notes": ["The bands, and so the gap, were made self-consistent with spin–orbit coupling, with no atom moved.", "The crystal has an inversion, which with time reversal keeps every level twofold, so no band's spins are split.", "Coordinates of k are in the reciprocal axes of the conventional cell.", "The remaining notes are on the crystal's structure and ground state.", "The gap of a halide in r²SCAN+rVV10 is typically 25 to 35% too narrow, by our tests."], "caution": "The crystal's structure or ground state is in some doubt; see the notes after the results.", "structure": {"cell": {"a": 9.496, "b": 4.89, "c": 7.557, "beta": 113.87}, "sites": [["Sb", "4a", 0, 0, 0], ["F", "4e", 0, 0.1543, 0.25], ["F", "8f", 0.0925, 0.314, 0.959], ["F", "8f", 0.1924, 0.1523, 0.6382]], "relaxed_in": "r²SCAN+rVV10", "starting_structure": "a calculated one from the Materials Project"}, "values": {"r²SCAN_gap_without_the_coupling_eV": 4.81, "r²SCAN_gap_with_the_coupling_eV": 4.82, "valence_top_at": "zone-boundary point k = (0.5, 0.5, 0)", "conduction_bottom_at": "Γ", "valence_spin_splitting_meV": 0, "valence_spin_splitting_coefficient_α_eV_Å": 0, "conduction_spin_splitting_meV": 0, "conduction_spin_splitting_coefficient_α_eV_Å": 0}, "ground_state": {"method": "r²SCAN+rVV10", "program": "dft", "energy_above_hull_meV_per_atom": 0, "magnetic_order": "none"}, "notes_on_the_results": {"notes": ["Without the coupling, neither edge is a threefold level that lies clear of the other bands, so no split-off energy is given.", "The remaining notes are on the crystal's structure and ground state.", "The crystal's relaxation moved far from the starting structure."]}, "run_times": {"this_property": ["r²SCAN single point, 2 runs (12 atoms): 4 s (60 k-points) and 12 s (240 k-points) on 4 vCPUs (AMD EPYC).", "r²SCAN single point with band energies, 2 runs (12 atoms, 60 k-points): 6 s (bands at 12 k-points) and 30 s (bands at 112 k-points) on 4 vCPUs (Intel Xeon).", "r²SCAN+SOC single point with band energies (12 atoms, 60 k-points, with a search for the band edges over many further k-points): 10 s on 16 vCPUs (AMD EPYC).", "Together these used 6.1 vCPU-minutes."]}}